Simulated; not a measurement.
{"formula": "YAl3N4", "space_group": "Cm", "property": "point defect", "of": {"defect": "N vacancy", "site": ["N", "2a", 0.5733, 0, 0.2668]}, "method": {"name": "HSE06 supercell at one k-point, with the atoms relaxed from where r²SCAN left them after a search in PBEsol, and corrected for its size, with r²SCAN's changes of energy in a larger supercell of 144 atoms", "program": "VASP 6.6.1, with our DFT code for the band gap and the permittivities, and pydefect 0.10.1 for the correction", "known_error": "Seven anion vacancies' levels were 0.5 eV from measured ones on average; those tests had no larger supercell and no relaxation in the hybrid."}, "notes": ["An element's sites are numbered in the order in which the structure lists them.", "The remaining notes are on the crystal's structure and ground state.", "The gap in r²SCAN is typically 20 to 30% too narrow, by our tests."], "caution": "Some of these results are doubtful; see the notes after them.", "structure": {"cell": {"a": 11.845, "b": 3.27, "c": 5.734, "beta": 118.32}, "sites": [["Y", "2a", 0, 0, 0], ["Al", "2a", 0.236, 0, 0.8851], ["Al", "2a", 0.4981, 0, 0.4855], ["Al", "2a", 0.7509, 0, 0.4139], ["N", "2a", 0.0531, 0, 0.6809], ["N", "2a", 0.3038, 0, 0.2897], ["N", "2a", 0.5733, 0, 0.2668], ["N", "2a", 0.7878, 0, 0.784]], "relaxed_in": "r²SCAN", "starting_structure": "an ordered model of a disordered alloy, made by putting other elements into a structure from the Materials Project or the Crystallography Open Database and relaxing it with the learned potential PET-OMat"}, "values": {"host_band_gap_eV": 3.74, "stable_charges": [3, 2, 1, 0, -1], "further_charges_may_be_stable": true, "transition_levels": [{"charges": "+3/+2", "above_valence_band_eV": 0.53, "below_conduction_band_eV": 3.21}, {"charges": "+2/+1", "above_valence_band_eV": 1.43, "below_conduction_band_eV": 2.31}, {"charges": "+1/0", "above_valence_band_eV": 2.59, "below_conduction_band_eV": 1.14}, {"charges": "0/-1", "above_valence_band_eV": 3.23, "below_conduction_band_eV": 0.51}], "capture_of_a_carrier": {"charge_before": 2, "captures": "electron", "zero_phonon_line_eV": 2.31, "relaxation_energy_eV": 0.8, "mean_phonon_energy_meV": 50, "huang_rhys_factor": 16.0, "classical_barrier_to_nonradiative_capture_eV": 0.72, "emission_peak_if_radiative_eV": 1.51, "emission_width_at_300_K_eV": 0.54}}, "ground_state": {"method": "r²SCAN", "program": "our DFT code", "energy_above_hull_meV_per_atom": 276, "magnetic_order": "none"}, "notes_on_the_results": {"notes": ["Charges from +3 to −3 were calculated, in a supercell of 72 atoms whose images lie 9.8 Å apart. There, at one mean-value k-point, away from Γ, VASP relaxed 52 defect structures with PBEsol, and then, with r²SCAN, the best at each charge that the defect held. A relaxation stops, often at its first step in the second functional, once it is predicted to gain under 4 meV more in the first or 8 meV in the second, and that gain is counted. One that runs out of steps may have up to 50 meV left. The size correction (after Kumagai and Oba) uses a static permittivity of 9.6 to 11.5 by axis. Each of three sites of N had its own search through the charges. The numbers here are for the site N3, on which the defect costs least in r²SCAN, to within 0.1 eV, in mid-gap. Of the four sites that N has, only three were calculated.", "VASP then relaxed the perfect cell and seven of the defect's structures in HSE06, on the same lattice. The perfect cell's atoms moved by up to 0.01 Å, which gained 0.02 eV, and the defect's structures were given the same moves beforehand. The valence-band top is the perfect cell's highest level, moved by r²SCAN's step from its k-point to the true top. The gap of 3.74 eV is HSE06's by our DFT code on r²SCAN's structure, plus the 0.03 eV by which relaxing widened it at the cell's k-point.", "With r²SCAN, VASP also relaxed the states that are stable or nearly so in a larger supercell, of 144 atoms whose images lie 12.4 Å apart, and corrected them likewise. That changed their energies by −0.24 eV at +3, −0.12 eV at +2, 0.00 eV at +1, −0.01 eV at 0 and −0.06 eV at −1. HSE06 wasn't run in that cell, and its energies at those charges are given the same changes. A still larger cell might move a level by up to as much again, either way.", "As the Fermi level rises through the gap, the defect's charge seems to go from +3 to +2, then +1, then 0, then −1. (+3/+2) lies 0.53 eV above the valence-band top and 3.21 eV below the conduction-band bottom. (+2/+1) lies 1.43 eV above the valence-band top and 2.31 eV below the conduction-band bottom. (+1/0) lies 2.59 eV above the valence-band top and 1.14 eV below the conduction-band bottom. (0/−1) lies 3.23 eV above the valence-band top and 0.51 eV below the conduction-band bottom.", "Counting from the valence-band top, the study from r²SCAN's energies, in HSE06's gap of 3.71 eV on r²SCAN's structure, has (+3/+2) at 0.67 eV; (+2/+1) at 1.58 eV; (+1/0) at 2.61 eV; (0/−1) at 3.34 eV.", "At a charge of +3, its 2 nearest Al (at first 1.86 Å away) move by 0.4 to 0.8 Å outwards, and its 2 nearest Y (at first 2.12 Å away) move about 0.2 Å inwards. At a charge of +2, with one unpaired electron and 63% of the atoms' spin on two Y, its 2 nearest Al (at first 1.86 Å away) move by 0.2 to 0.6 Å outwards, and its 2 nearest Y (at first 2.12 Å away) move about 0.15 Å inwards. At a charge of +1, its 2 nearest Al (at first 1.86 Å away) move about 0.1 Å outwards, and its 2 nearest Y (at first 2.12 Å away) move about 0.1 Å inwards. At a charge of 0, with one unpaired electron and 57% of the atoms' spin on two Y, its 2 nearest Al (at first 1.86 Å away) move about 0.05 Å outwards, and its 2 nearest Y (at first 2.12 Å away) move about 0.15 Å inwards. At a charge of −1, its 2 nearest Al (at first 1.86 Å away) move by under 0.05 Å on average, and its 2 nearest Y (at first 2.12 Å away) move about 0.2 Å inwards.", "The defect's own relaxation in HSE06 gained 0.02 eV at +3, 0.02 eV at +2, 0.01 eV at +1, 0.00 eV at 0, 0.03 eV at −1, 0.01 eV at −2 and 0.02 eV at −3.", "At a charge of +2 the defect can capture an electron from the conduction-band bottom, which frees 2.31 eV. The atoms then move, by 3.6 amu^½ Å in mass-weighted distance, and give 0.80 eV to phonons, so the emission peaks at 1.51 eV. Of that relaxation, 0.20 eV is the correction for the cell's size, mostly for the ions' polarisation beyond it. The motion and its forces are only those within the cell. By the forces that set off that motion, the phonons' mean energy is 50 meV, and so the Huang–Rhys factor is 16. That makes the band 0.47 eV wide at half its height in the cold, and 0.54 eV at 300 K. The two states' parabolas cross 0.72 eV up, which is the classical barrier to capture without light. Any error in HSE06's gap passes into these energies. Stiff modes rule the phonons' mean energy, so the Huang–Rhys factor is a lower bound. In our one test, HSE06 put the emission of C in GaN 0.6 eV too low.", "The levels on the other sites are only for information, and are from r²SCAN's energies in the first supercell, counted from HSE06's valence-band top. On N2 it costs 0.65 eV more in mid-gap, and has (+3/+2) at 1.37 eV; (+2/+1) at 1.64 eV; (+1/0) at 3.47 eV. On N1 it costs 0.79 eV more in mid-gap, and has (+3/+2) at 0.69 eV; (+2/+1) at 1.21 eV; (+1/0) at 2.88 eV; (0/−2) at 3.54 eV. Another site is within 0.1 eV of the cheapest somewhere in the gap, and its donor and acceptor levels may differ from the reported site's by over 0.25 eV, so the real crystal may have both sites' levels.", "The study in r²SCAN has these doubts, which the hybrid hasn't tested. A separate search, for the crystal's doping limits, found this defect lower in the first supercell, with a formation energy at the valence-band top of −4.39 eV at a charge of +3, though perhaps on another site. So a stable charge or a level may be missing or wrong here.", "HSE06 often makes so wide a gap too narrow, by a few tenths of an eV or, in the widest, by over 2 eV, so levels may lie further from one edge or both than is given, and one just inside the true gap may be missed."]}, "run_times": {"this_property": ["Our DFT code, r²SCAN single point (8 atoms, 96 k-points): 4 s on 4 vCPUs (AMD EPYC).", "Our DFT code, HSE06 single point with band energies (8 atoms, 108 k-points, bands at 3 k-points): 39 s on 16 vCPUs (AMD EPYC).", "Our DFT code, r²SCAN single point with band energies (8 atoms, 225 k-points, bands at 4 k-points): 8 s on 4 vCPUs (AMD EPYC).", "Our DFT code, r²SCAN DFPT Γ-point phonons, permittivity and Born charges with their ground state (8 atoms, 96 k-points, further k-points of its own for the field's response): 10 s on 16 vCPUs (AMD EPYC).", "pydefect, finite-size charge corrections, 73 runs: 2 to 4 s each on 4 vCPUs, summing to 3.4 min.", "Its runs, timed or not, include those on the perfect crystal, and the semilocal search for the defect's structures."]}}